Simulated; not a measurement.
{"material": "Fe(110) on LiTaO₃(10−10) (lithium niobate structure)", "family": "metal films on oxides and halides", "design": {"metal": "Fe(110)", "substrate": "LiTaO3(10-10)"}, "interface": "Fe(110) on LiTaO₃(10−10) (lithium niobate structure)", "metal_structure": "bcc", "model": "A clean film on a clean face, at 0 K. It is strained to a common cell with at least six of its atoms to a layer, and never to a smaller one or a multiple of that, even where the two lattices match, so it usually meets the face at many different sites. The work of adhesion is the work to part them, or twice the metal's surface energy if that is less. The contact angle follows from it by the Young–Dupré equation.", "method": "r²SCAN+rVV10 with PAW at 450 eV, in the DFT code. The learned potential PET-MAD searched for the face's reconstruction and the film's placing, and DFT relaxed the lowest that it found, with the ceramic's lower half held and the film's outer layers rigid. There is no dipole correction. Each material's crystal and surface energy, and an insulator's band edges, were calculated once beforehand, and aren't among this design's timed runs.", "check_against_measurements": {"summary": "The work of adhesion was compared with published wetting, mostly read at second hand (Harding 1970, Ogino 1973, Li 1992, Gladkikh 2015, and others). Nearly all is of liquid drops, whose works were divided by 0.78, the median ratio of the liquids' measured tensions to the calculated surface energies. On 46 pairs, changes were 0.73 J/m² off, against 0.84 for predicting none, but changes of substrate alone were no better than predicting none, and Fe, Co and Ni on silica came out about 1 J/m² too low. So the least change is supported only for a change of metal. A single contact angle, fitted to all pairs, does better, at 0.60. Pairs that reacted in the laboratory were left out, though some are allowed here, such as Ti on MgO. The angle was not scored, and the height and the barrier are unchecked. Three pairs that were found later, on Y₂O₃ and BaTiO₃, were missed by 0.4 to 0.6 J/m², and leave those figures nearly as they are. Only 16 of the listed crystals were compared, so the rest are unchecked, as are films of Sb, Bi and compounds.", "properties": {"work of adhesion": {"bar": "missed, with an error in a change of 0.73 J/m² where at most 0.45 was allowed, and 73% of signs right where 80% were needed", "least_change_taken_as_resolved": "0.8 J/m²"}}, "failed": {"a work of adhesion's change between two substrates": "an error in a change of 0.68 J/m², against a bar of 0.45 and 0.60 for predicting no change"}}, "warnings": ["PET-MAD has no spin and distorts iron films, so this placing is little better than random. A defect left in the film can lower the work by about 0.25 J/m².", "The pair was screened for reactions by a potential with no spin, which can miss this metal's.", "There is no Hubbard U, and no spin unless the metal is a magnet, so electrons that pass to the oxide's cations are poorly described."], "work_of_adhesion_J_per_m2": 1.59, "work_to_part_J_per_m2": 1.59, "work_to_part_before_sides_relax_J_per_m2": 2.58, "work_to_part_by_PET_MAD_J_per_m2": 1.65, "given_back_as_sides_relax_J_per_m2": {"film": 0.09, "ceramic": 0.91}, "contact_angle_degrees": 116, "metal_surface_energy_J_per_m2": 2.84, "ceramic_surface_energy_mean_of_both_faces_J_per_m2": 1.66, "first_layer_above_highest_ceramic_atom_angstrom": 1.59, "first_layer_to_nearest_ceramic_atom": {"Fe–O": {"least_angstrom": 1.96, "mean_angstrom": 2.36, "film_atoms": 12, "film_atoms_near_the_least": 6, "near_means_within_angstrom": 0.35}, "Fe–Li": {"least_angstrom": 2.56, "mean_angstrom": 3.24, "film_atoms": 12, "film_atoms_near_the_least": 6, "near_means_within_angstrom": 0.35}, "Fe–Ta": {"least_angstrom": 2.59, "mean_angstrom": 3.21, "film_atoms": 12, "film_atoms_near_the_least": 5, "near_means_within_angstrom": 0.35}}, "in_the_top_angstrom_of_a_cell_of_the_bare_face": "4 O and 2 Li", "area_angstrom2": 70.4, "film_principal_strains": [0.0346, -0.0159], "angle_as_laid_between_film_shortest_in_plane_bond_and_face_shortest_repeat_degrees": 0.0, "k_mesh": [5, 2, 1], "electron_barrier_with_HSE06_edges_eV": 1.11, "ceramic_HSE06_gap_on_its_mesh_eV": 5.48, "barrier_range_over_the_middle_atoms_eV": 1.16, "barrier_definition": "The bulk's HSE06 conduction edge, lined up on the electrostatic potential at the slab's middle atoms, less the slab's r²SCAN+rVV10 Fermi level. The range is the span of those atoms' line-ups. That span is between single sites of a thin, relaxed slab, and isn't the mean's error. In 173 test designs the innermost atoms alone moved the mean by at most about 0.25 eV.", "bulk_HSE06_and_r2SCAN_edges_seconds_on_16_CPUs": 25, "crystals": ["LiTaO₃ is indexed in R3c, with a = 5.116 Å, c = 13.763 Å, as DFT relaxed it. It started from the Crystallography Open Database's entry 2101846, which PET-MAD relaxed first."], "structure_relaxed_by_PET_MAD": {"cell_angstrom": [[-1.782, 4.795, 0.0], [-12.901, -4.795, 0.0], [0.0, 0.0, 27.009]], "elements": ["O", "O", "O", "O", "Li", "Li", "Ta", "Ta", "O", "O", "O", "O", "O", "O", "Li", "Li", "Ta", "Ta", "O", "O", "O", "O", "O", "O", "Li", "Li", "Ta", "Ta", "O", "O", "O", "O", "O", "O", "Li", "Li", "Ta", "Ta", "O", "O", "O", "O", "O", "O", "Li", "Li", "Ta", "Ta", "O", "O", "O", "O", "O", "O", "Li", "Li", "Ta", "Ta", "O", "O", "Fe", "Fe", "Fe", "Fe", "Fe", "Fe", "Fe", "Fe", "Fe", "Fe", "Fe", "Fe", "Fe", "Fe", "Fe", "Fe", "Fe", "Fe", "Fe", "Fe", "Fe", "Fe", "Fe", "Fe", "Fe", "Fe", "Fe", "Fe", "Fe", "Fe", "Fe", "Fe", "Fe", "Fe", "Fe", "Fe", "Fe", "Fe", "Fe", "Fe", "Fe", "Fe", "Fe", "Fe", "Fe", "Fe", "Fe", "Fe"], "positions_angstrom": [[-14.288, -0.324, 5.5], [-6.363, -1.895, 5.5], [-5.072, 1.772, 6.428], [-10.917, -2.257, 6.429], [-4.537, -1.643, 6.149], [-12.741, 0.679, 6.149], [-8.908, 1.935, 6.781], [-0.813, -0.092, 6.781], [-9.426, 0.166, 6.499], [-2.361, 0.91, 6.499], [-8.408, -1.944, 7.792], [-2.968, 3.173, 7.793], [-12.737, -3.861, 8.012], [-7.499, 1.798, 8.012], [-1.18, 2.362, 8.211], [-7.583, -0.162, 8.21], [-3.961, 1.321, 7.727], [-10.369, -1.19, 7.727], [-4.291, -0.567, 7.999], [-11.852, 0.025, 8.0], [-5.011, 1.967, 9.244], [-10.742, -2.364, 9.244], [-9.138, 0.026, 9.415], [-2.234, 1.204, 9.415], [-8.635, -3.21, 9.463], [-2.185, -0.812, 9.463], [-13.212, 0.546, 9.463], [-4.98, -1.851, 9.463], [-13.529, -1.327, 9.662], [-6.443, -0.639, 9.662], [-12.72, -3.66, 10.798], [-7.307, 1.664, 10.81], [-3.995, -0.78, 10.83], [-11.794, 0.413, 10.868], [-5.144, 0.814, 10.733], [-11.447, -1.49, 10.749], [-8.049, -0.233, 10.887], [-1.554, 2.096, 10.869], [-8.433, -2.114, 11.147], [-3.088, 3.324, 11.1], [-9.266, 0.412, 12.253], [-2.181, 0.895, 12.262], [-13.744, -1.608, 12.603], [-6.672, -0.582, 12.473], [-1.908, 4.808, 12.923], [-6.359, -2.526, 12.61], [-4.505, 3.764, 12.368], [-9.191, -3.361, 12.501], [-4.973, 1.814, 12.484], [-10.891, -2.334, 12.446], [-4.155, -0.738, 13.746], [-11.575, 0.028, 13.801], [-8.618, -2.366, 13.99], [-3.334, 3.674, 13.856], [-8.448, -0.434, 13.779], [-2.212, 2.205, 13.706], [-12.217, -1.793, 13.685], [-5.638, 0.49, 13.652], [-12.381, -3.614, 14.523], [-7.397, 1.296, 14.235], [-14.157, -0.141, 16.034], [-12.662, 1.785, 15.814], [-13.291, -2.548, 16.013], [-11.588, -0.549, 15.746], [-9.46, 0.498, 16.17], [-7.726, 2.391, 15.822], [-5.974, 4.255, 15.764], [-10.391, 2.858, 15.915], [-6.893, 0.209, 15.833], [-4.986, 1.757, 16.031], [-16.413, -1.131, 15.744], [-17.319, 1.238, 15.945], [-15.943, 0.27, 17.601], [-13.738, 1.475, 17.748], [-15.028, -1.944, 17.505], [-12.82, -0.938, 17.687], [-11.261, 1.021, 17.584], [-9.078, 2.202, 17.681], [-7.437, 3.973, 17.625], [-10.344, -1.464, 17.533], [-8.147, -0.325, 17.685], [-6.623, 1.607, 17.692], [-4.753, 3.299, 17.696], [-3.813, 0.799, 17.731], [-14.199, 0.214, 19.491], [-12.346, 1.813, 19.491], [-13.308, -2.183, 19.491], [-11.455, -0.585, 19.491], [-9.602, 1.013, 19.491], [-7.749, 2.612, 19.491], [-5.896, 4.21, 19.491], [-10.493, 3.411, 19.491], [-6.858, 0.214, 19.491], [-5.005, 1.813, 19.491], [-16.052, -1.384, 19.491], [-16.944, 1.013, 19.491], [-15.571, 0.614, 21.509], [-13.718, 2.212, 21.509], [-14.68, -1.784, 21.509], [-12.827, -0.185, 21.509], [-10.974, 1.413, 21.509], [-9.121, 3.011, 21.509], [-7.268, 4.61, 21.509], [-10.083, -0.984, 21.509], [-8.23, 0.614, 21.509], [-6.377, 2.212, 21.509], [-4.524, 3.811, 21.509], [-3.633, 1.413, 21.509]]}, "structure_relaxed_by_DFT": {"cell_angstrom": [[-1.782, 4.795, 0.0], [-12.901, -4.795, 0.0], [0.0, 0.0, 27.009]], "elements": ["O", "O", "O", "O", "Li", "Li", "Ta", "Ta", "O", "O", "O", "O", "O", "O", "Li", "Li", "Ta", "Ta", "O", "O", "O", "O", "O", "O", "Li", "Li", "Ta", "Ta", "O", "O", "O", "O", "O", "O", "Li", "Li", "Ta", "Ta", "O", "O", "O", "O", "O", "O", "Li", "Li", "Ta", "Ta", "O", "O", "O", "O", "O", "O", "Li", "Li", "Ta", "Ta", "O", "O", "Fe", "Fe", "Fe", "Fe", "Fe", "Fe", "Fe", "Fe", "Fe", "Fe", "Fe", "Fe", "Fe", "Fe", "Fe", "Fe", "Fe", "Fe", "Fe", "Fe", "Fe", "Fe", "Fe", "Fe", "Fe", "Fe", "Fe", "Fe", "Fe", "Fe", "Fe", "Fe", "Fe", "Fe", "Fe", "Fe", "Fe", "Fe", "Fe", "Fe", "Fe", "Fe", "Fe", "Fe", "Fe", "Fe", "Fe", "Fe"], "positions_angstrom": [[-14.288, -0.324, 5.5], [-6.363, -1.895, 5.5], [-5.072, 1.772, 6.428], [-10.917, -2.257, 6.429], [-4.537, -1.643, 6.149], [-12.741, 0.679, 6.149], [-8.908, 1.935, 6.781], [-0.813, -0.092, 6.781], [-9.426, 0.166, 6.499], [-2.361, 0.91, 6.499], [-8.408, -1.944, 7.792], [-2.968, 3.173, 7.793], [-12.737, -3.861, 8.012], [-7.499, 1.798, 8.012], [-1.18, 2.362, 8.211], [-7.583, -0.162, 8.21], [-3.961, 1.321, 7.727], [-10.369, -1.19, 7.727], [-4.291, -0.567, 7.999], [-11.852, 0.025, 8.0], [-5.011, 1.967, 9.244], [-10.742, -2.364, 9.244], [-9.138, 0.026, 9.415], [-2.234, 1.204, 9.415], [-8.635, -3.21, 9.463], [-2.185, -0.812, 9.463], [-13.212, 0.546, 9.463], [-4.98, -1.851, 9.463], [-13.529, -1.327, 9.662], [-6.443, -0.639, 9.662], [-12.711, -3.643, 10.78], [-7.314, 1.67, 10.792], [-3.979, -0.784, 10.804], [-11.788, 0.416, 10.836], [-5.134, 0.815, 10.781], [-11.492, -1.505, 10.736], [-8.033, -0.253, 10.892], [-1.593, 2.122, 10.877], [-8.396, -2.132, 11.124], [-3.101, 3.317, 11.106], [-9.304, 0.377, 12.218], [-2.162, 0.874, 12.25], [-13.728, -1.597, 12.552], [-6.706, -0.515, 12.484], [-1.924, 4.801, 12.775], [-6.413, -2.449, 12.58], [-4.564, 3.767, 12.432], [-9.204, -3.403, 12.479], [-4.996, 1.84, 12.488], [-10.833, -2.273, 12.411], [-4.245, -0.668, 13.674], [-11.678, 0.073, 13.748], [-8.56, -2.38, 13.95], [-3.318, 3.636, 13.872], [-8.366, -0.441, 13.639], [-2.17, 2.157, 13.651], [-12.198, -1.82, 13.642], [-5.739, 0.641, 13.761], [-12.528, -3.609, 14.321], [-7.542, 1.292, 14.183], [-14.353, -0.14, 15.875], [-12.567, 1.525, 15.872], [-13.486, -2.492, 15.97], [-11.605, -0.898, 15.988], [-9.732, 0.652, 15.937], [-7.88, 2.324, 15.817], [-6.091, 3.924, 15.78], [-10.674, 3.076, 15.791], [-7.023, -0.083, 16.02], [-5.099, 1.495, 16.125], [-16.218, -1.708, 15.767], [-17.16, 0.747, 16.006], [-15.73, 0.302, 17.914], [-13.878, 1.914, 17.927], [-14.853, -2.075, 17.912], [-13.007, -0.487, 17.925], [-11.138, 1.116, 17.886], [-9.28, 2.71, 17.873], [-7.411, 4.296, 17.928], [-10.228, -1.3, 17.915], [-8.411, 0.313, 17.936], [-6.566, 1.924, 17.94], [-4.684, 3.508, 17.883], [-3.775, 1.112, 17.982], [-14.356, -0.075, 19.924], [-12.503, 1.523, 19.924], [-13.465, -2.473, 19.924], [-11.612, -0.874, 19.924], [-9.758, 0.724, 19.924], [-7.906, 2.322, 19.924], [-6.052, 3.921, 19.924], [-10.65, 3.122, 19.924], [-7.014, -0.075, 19.924], [-5.161, 1.523, 19.924], [-16.209, -1.674, 19.924], [-17.1, 0.724, 19.924], [-15.728, 0.324, 21.943], [-13.875, 1.923, 21.943], [-14.837, -2.073, 21.943], [-12.984, -0.475, 21.943], [-11.131, 1.124, 21.943], [-9.278, 2.722, 21.943], [-7.424, 4.32, 21.943], [-10.24, -1.274, 21.943], [-8.386, 0.324, 21.943], [-6.533, 1.923, 21.943], [-4.68, 3.521, 21.943], [-3.789, 1.124, 21.943]]}, "run_times": ["search of a film's placings with PET-MAD (108 atoms): 107 s on 16 vCPUs (Intel Xeon).", "r²SCAN+rVV10 relaxation of a slab (108 atoms): 1,117 s on 60 vCPUs (Intel Xeon).", "r²SCAN+rVV10 relaxation of a slab, 5 runs (48 to 60 atoms): 201 to 489 s each on 16 vCPUs (AMD EPYC, Intel Xeon).", "r²SCAN+rVV10 levels of a slab (108 atoms): 111 s on 60 vCPUs (Intel Xeon)."]}